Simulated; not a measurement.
{"formula": "Rb2SrU2S7", "space_group": "I4/mmm", "property": "orbital make-up of the electronic states", "method": {"name": "r²SCAN+rVV10, with Löwdin's projections of the states", "program": "our DFT code", "known_error": "In our tests on 61 crystals, our DFT code and VASP agreed within 0.05 eV on a centre and 1 point on a share nine times in ten, but another choice of orbitals often changes a share by 10 to 60% of itself, and typically moves a centre by 0.1 eV, or by 0.3 for an early metal's d and 0.7 for a metal's p."}, "notes": ["Our DFT code projects the states on free atoms' orbitals, made orthogonal by Löwdin's method, and our own script averages over energy, so counts and shares are approximate.", "A shell's centre is the mean energy of the middle 80% of its filled states, over all its element's atoms, and its marks are the means around their 10% and 90% points. Its count includes its share of the bonds, so a formally empty shell has one too.", "Energies are from the valence-band top, and states are counted down to −12 eV, or −17 for Rb 4p, U 6d and S 3p. A shell may have gaps between its marks, so its centre is a mean and needn't be a level. Weight in a distant band can pull a mark far out, and the centre too.", "In reality the 5f states of U are much changed by spin–orbit coupling and by correlation, which are left out, so their figures are only a rough guide.", "The shares of the highest filled and the lowest empty state are means over any states that are degenerate with them. Those within 0.3 eV can differ, since a flatter band nearby can outweigh that state.", "The rest of the states lies in shells that aren't named, such as most elements' outer s, or in no orbital, as between the atoms. Most metals' empty p shells aren't projected on, so their neighbours' counts and shares take in part of that weight.", "The empty d shell of Sr is projected on for the shares, and not for the counts.", "The d shells of Sr and U are wide enough to take in part of the neighbours' states, so their weight in the filled states can be too high.", "These states are calculated without spin–orbit coupling, which would split Rb 4p.", "The remaining notes are on the crystal's structure and ground state.", "A partly filled 5f shell has several states in r²SCAN, and a calculation can end in one that is up to 0.1 eV per atom above the lowest, with another gap and another ranking of the magnetic orders.", "The ground state's moments on uranium are the spins alone, without the orbital moments that spin–orbit coupling brings. The real moments on uranium, and their order, may be quite different, or they may vanish.", "r²SCAN puts the filled 5f levels of uranium too high and the empty ones too low, so the real gap may be much wider than r²SCAN's.", "With spin–orbit coupling a gap in r²SCAN+rVV10 is usually too narrow, so it needn't be nearer the real one than the gap without.", "r²SCAN+rVV10 can choose the wrong magnetic order, or give one to a crystal that really has none."], "caution": "The crystal's structure or ground state is in some doubt; see the notes after the results.", "structure": {"cell": {"a": 5.185, "c": 26.44}, "sites": [["Rb", "4e", 0, 0, 0.1842], ["Sr", "2a", 0, 0, 0], ["U", "4e", 0, 0, 0.4025], ["S", "2b", 0, 0, 0.5], ["S", "4e", 0, 0, 0.3097], ["S", "8g", 0, 0.5, 0.0853]], "relaxed_in": "r²SCAN+rVV10", "starting_structure": "a calculated one from the Alexandria database"}, "values": {"filled_shells": {"Rb 4p": {"electrons_per_atom": 6.0, "centre_eV": -10.19, "lower_mark_eV": -10.4, "upper_mark_eV": -10.0}, "U 6d": {"electrons_per_atom": 2.8, "centre_eV": null, "lower_mark_eV": null, "upper_mark_eV": -1.6}, "U 5f": {"electrons_per_atom": 2.9, "centre_eV": -0.97, "lower_mark_eV": -2.5, "upper_mark_eV": 0.0}, "S 3p": {"electrons_per_atom": 4.6, "centre_eV": -1.96, "lower_mark_eV": -3.6, "upper_mark_eV": -0.8}}, "shares_within_0.3_eV_of_the_valence_band_top_percent": {"U 5f": 69, "S 3p": 30, "the rest": 1}, "shares_within_0.3_eV_of_the_conduction_band_bottom_percent": {"U 5f": 81, "S 3p": 9, "U 6d": 6, "Sr 4d": 1, "the rest": 4}, "shares_of_the_highest_filled_state_percent": {"U 5f": 99, "S 3p": 1}, "shares_of_the_lowest_empty_state_percent": {"U 5f": 84, "U 6d": 6, "S 3p": 5, "the rest": 4}}, "ground_state": {"method": "r²SCAN+rVV10", "program": "our DFT code", "energy_above_hull_meV_per_atom": 69, "magnetic_order": "antiferromagnetic", "kind_of_order_is_decided_in_this_method": false}, "notes_on_the_results": {"notes": ["Part of U 6d lies far down, among the s bands, which pull its lower mark down to −12.0 eV, and can pull its centre too, which comes out at −4.63 eV, so neither is given as a value.", "The highest energy at which Rb 4p holds most of the states is −9.94 eV, and the next band begins 5.80 eV above that.", "The remaining notes are on the crystal's structure and ground state.", "Its orders lie further apart than couplings of spins could put them, mostly by their fillings of the 5f orbitals, so the order is in doubt."]}, "run_times": {"this_property": ["Our DFT code, r²SCAN+rVV10 single point with density of states, 2 runs (24 atoms, 4×4×4 k-mesh, 8×8×8 k-mesh for the density of states, spin-polarised): 1.7 to 3.3 min each on 16 vCPUs (Intel Xeon).", "Of these, the runs added for the analysis of the shells (methods run: r²SCAN+rVV10) used 28 vCPU-minutes.", "Of these, the runs added for the analysis of the band edges (methods run: r²SCAN+rVV10) used 53 vCPU-minutes.", "A calculation may also rest on runs that weren't added for it."]}}